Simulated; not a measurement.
{"formula": "CaMoO4", "space_group": "I4_1/a", "property": "relaxed structure and ground state", "method": {"name": "PBE+U (U = 4.38 eV on Mo)", "program": "dft", "in_general": "The crystal is relaxed with density functional theory in a plane-wave PAW code, using PBE+U, with spin. That is PBE, a GGA functional, with Dudarev's U of 2.4 eV on V, 2.8 eV on Cr, 3.9 eV on Mn, 3.5 eV on Fe, 3.32 eV on Co, 6.2 eV on Ni, 4.38 eV on Mo and 6.2 eV on W. DFT starts from a learned potential's guess (PET-MAD or PET-OMat) where that lies near the starting structure, and from the starting structure too where the guess goes far. A few collinear magnetic orders are tried wherever a moment survives, and the relaxation keeps the starting symmetry unless such an order, or an order of the orbitals, lowers it. All this is at 0 K, for perfectly ordered crystals, without zero-point energy, spin–orbit coupling or long-range dispersion forces. Each U acts on the metal's d orbitals, made orthogonal to its neighbours' orbitals. The values are those that Wang et al. use (2021, Sci. Rep. 11, 15496), but we refitted V's, Cr's and Fe's to measured enthalpies, since theirs act on other orbitals and are too strong on these. With a U the d electrons can settle in several states, so the DFT code searches for the lowest within the cell. Where its orbitals have less symmetry than the crystal, the atoms are free to follow.", "caveats": ["The reference energies of O₂, F₂, Cl₂ and each metal with a U, and most values of U, were fitted to measured formation enthalpies, which may have included this crystal's."]}, "structure": {"origin_choice": 2, "cell": {"a": 5.287, "c": 11.566}, "sites": [["Ca", "4a", 0, 0.25, 0.125], ["Mo", "4b", 0, 0.25, 0.625], ["O", "16f", 0.147, 0.0069, 0.7088]], "relaxed_in": "PBE+U (U = 4.38 eV on Mo)", "starting_structure": "a measured one from the Crystallography Open Database", "before_relaxation": {"space_group": "I4_1/a", "origin_choice": 2, "cell": {"a": 5.224, "c": 11.428}, "sites": [["Ca", "4a", 0, 0.25, 0.125], ["Mo", "4b", 0, 0.25, 0.625], ["O", "16f", 0.1481, 0.0066, 0.7094]]}}, "values": {"volume_Å3_per_atom": 13.47, "density_g_per_cm3": 4.11, "formation_energy_eV_per_atom": -2.623, "band_gap_eV": 3.44, "least_direct_gap_eV": 3.44, "magnetic_order": "none"}, "measured": ["Measured at 298 K: a = 5.224 Å and c = 11.428 Å (Murai et al., Journal of Mineralogical and Petrological Sciences, 2023; COD 1570754). The relaxed volume is 3.7% larger. In the measured cell, the relaxed fractional coordinates put every atom within 0.01 Å of its measured place."], "notes_on_the_results": {"notes": ["Relaxed CaMoO₄: space group I4_1/a, 12 atoms in the primitive cell, 13.47 Å³ per atom, 4.11 g/cm³", "Neighbours: Ca has 8 O (4 at 2.48 and 4 at 2.50 Å) [CaO₈ triangular dodecahedron]. Mo has 4 O at 1.79 Å [MoO₄ tetrahedron, angles 107 to 114°]. O has 1 Mo at 1.79 Å and 2 Ca at 2.48 and 2.50 Å. The shortest Ca–Mo distance is 3.74 Å, Ca–Ca 3.92 Å and Mo–Mo 3.92 Å.", "Formation energy: −2.623 eV per atom, from fcc Ca (space group Fm-3m), Mo's fitted energy and O₂'s fitted energy.", "Magnetism: no moments survive from a start with parallel spins.", "Occupations of the d shells' natural orbitals, out of 1 for each spin, with U = 4.38 eV on Mo: Mo, 0.42, 0.40 × 3, 0.39 in both spins.", "Band gap (PBE+U): 3.44 eV, direct, at Γ."]}, "run_times": {"this_calculation": ["PBE+U single point, 2 runs (12 atoms): 7 s (75 k-points, spin-polarised) and 8 s (245 k-points) on 4 vCPUs (Intel Xeon).", "PBE+U relaxation (12 atoms, 75 k-points, 6 steps): 13 s on 4 vCPUs (Intel Xeon).", "PBE+U single point with band energies, 2 runs (12 atoms, 245 k-points): 8 s (bands at 3 k-points) and 10 s (bands at 80 k-points) on 4 vCPUs (Intel Xeon).", "Together these used 3.1 vCPU-minutes."]}}